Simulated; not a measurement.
{"formula": "PtAl6Si2", "space_group": "P-62m", "property": "Bader charges", "method": {"name": "r²SCAN, with Bader's analysis of the density", "program": "our DFT code", "known_error": "In our tests on over 100 crystals, our DFT code's and VASP's mean charges of an element differed by 0.01 e in the median, and by about 0.3 e at most, in perchlorates, where our DFT code's match a calculation with all the electrons."}, "notes": ["Sites are numbered by element in the order of the structure's list, and are given only where an element's atoms differ by 0.05 e or more.", "A Bader charge is not an oxidation state: in a salt it's usually smaller, and in an alloy it also counts how the atoms share the space.", "Our own script averages the atoms' charges, and gives any maximum of the density on a bond between two like atoms of a non-metal or metalloid to those atoms.", "Electrons between the atoms, as in an electride, count as an atom's unless the density has a maximum there.", "The values leave out spin–orbit coupling."], "values": {"mean_charges_e": {"Pt": -4.57, "Al": 1.62, "Si": -2.57}, "charges_of_unlike_sites_e": {"Al1": 1.35, "Al2": 1.89}, "mean_basin_volumes_Å3": {"Pt": 35.9, "Al": 8.6, "Si": 28.6}}, "structure": {"cell": {"a": 6.637, "c": 3.793}, "sites": [["Pt", "1a", 0, 0, 0], ["Al", "3f", 0.3911, 0, 0], ["Al", "3g", 0.7411, 0, 0.5], ["Si", "2d", "1/3", "2/3", 0.5]], "relaxed_in": "r²SCAN", "starting_structure": "a calculated one from the Alexandria database"}, "ground_state": {"method": "r²SCAN", "program": "our DFT code", "energy_above_hull_meV_per_atom": 93, "magnetic_order": "none"}, "run_times": {"this_property": ["Our DFT code, r²SCAN single point with Bader charges (9 atoms, 832 k-points): 21 s on 4 vCPUs (AMD EPYC)."]}}